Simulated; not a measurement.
{"formula": "Ca3SbO6", "space_group": "R-3", "property": "magnetic moments under pressure", "method": {"name": "r²SCAN, from cells of slightly less and more volume with the shape and atoms relaxed, at 0 K", "program": "dft", "known_error": "In our tests of r²SCAN on three strongly magnetic metals, the net moment's fall with pressure was within 12% of the measured one in two of them, but three times too small in YFe₂, and in 29 crystals whose d ln m/d ln V was 1 or more, another meta-GGA found no magnetic order in half, and typically differed by a factor of two in the rest."}, "notes": ["The values leave out spin–orbit coupling.", "The remaining notes are on the crystal's structure and ground state.", "r²SCAN can give a metal moments that are too large, or that the real one lacks, and can choose the wrong order."], "caution": "The crystal's structure or ground state is in some doubt; see the notes after the results.", "values": {"log_moment_slope_with_log_volume": 0.13, "hydrostatic_bulk_modulus_GPa": 106}, "structure": {"cell": {"a": 9.488, "c": 11.078}, "sites": [["Ca", "18f", 0.0381, 0.2682, 0.2073], ["Sb", "3a", 0, 0, 0], ["Sb", "3b", 0, 0, 0.5], ["O", "18f", 0.026, 0.1783, 0.8918], ["O", "18f", 0.0288, 0.1906, 0.4045]], "relaxed_in": "r²SCAN", "starting_structure": "a calculated one from the Alexandria database"}, "ground_state": {"method": "r²SCAN", "program": "dft", "energy_above_hull_meV_per_atom": 56, "magnetic_order": "ferromagnetic"}, "notes_on_the_results": {"notes": ["With 2% less and more volume (steps of 0.02 in ln V), and the shape and atoms relaxed, in the same magnetic order, the pressure changes by +2.22 and −2.03 GPa, which is a bulk modulus of 106 GPa. Each 1% of volume changes a by 0.29% and c by 0.42%.", "The integral of the spin density's size, which is 0.11 μB per atom, changes by −0.25% when squeezed and by +0.26% when stretched, so d ln m/d ln V is 0.13. The net moment doesn't change.", "The remaining notes are on the crystal's structure and ground state.", "The crystal's carriers and moments are those of holes in its anions' p bands. A functional without exact exchange spreads such holes too far, and so can a hybrid on the same symmetric structure. A real crystal would probably trap them, on single anions or in bonds between two, and not be a magnetic metal."]}, "run_times": {"this_property": ["r²SCAN relaxation in a fixed cell, 5 runs (20 atoms, 324 k-points, spin-polarised): from 20 s (1 step) to 45 s (4 steps) on 16 vCPUs (AMD EPYC), summing to 2.8 min."]}}